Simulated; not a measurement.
{"formula": "Rb2NaAgSe2", "space_group": "Ibam", "property": "effective masses", "method": {"name": "r²SCAN+rVV10 without spin–orbit coupling or phonons, as the bare bands' conductivity masses, averaged over each edge's carriers at 300 K", "program": "The DFT code and BoltzTraP2 26.3.1", "known_error": "In our tests against HSE06 with spin–orbit coupling, r²SCAN's mean masses were 8% off for the electrons of 12 semiconductors and 13% off for the holes of nine, which were mostly too light."}, "notes": ["A carrier's mass is the harmonic mean over directions.", "The distance to the next band is the least at one k-point, among the states within 0.1 eV of the edge.", "Coordinates of k are in the reciprocal axes of the conventional cell.", "The remaining notes are on the crystal's structure and ground state.", "r²SCAN+rVV10 puts Cu's and Ag's filled d levels too high, so such a compound's gap is typically 0.6 to 1.1 eV too narrow, and can close."], "structure": {"cell": {"a": 6.673, "b": 15.523, "c": 6.655}, "sites": [["Rb", "8j", 0.2441, 0.3284, 0], ["Na", "4a", 0, 0, 0.25], ["Ag", "4b", 0.5, 0, 0.25], ["Se", "8j", 0.2412, 0.6025, 0]], "relaxed_in": "r²SCAN+rVV10", "starting_structure": "a calculated one from the Alexandria database"}, "values": {"electron_mass_mₑ": 0.24, "electron_masses_by_direction_mₑ": {"along c": 0.23, "along b": 0.24, "along a": 0.24}, "electron_density_of_states_mass_mₑ": 0.23, "effective_density_of_conduction_states_at_300_K_per_cm3": 2.8e+18, "conduction_bottom_at": "Γ", "distance_to_the_next_conduction_band_eV": 1.33, "hole_mass_mₑ": 1.5, "hole_masses_by_direction_mₑ": {"along c": 0.88, "along a": 1.2, "along b": 17}, "hole_density_of_states_mass_mₑ": 2.3, "effective_density_of_valence_states_at_300_K_per_cm3": 8.6e+19, "valence_top_at": "zone-boundary point k = (0, 1, 0)", "distance_to_the_next_valence_band_eV": 0.01}, "ground_state": {"method": "r²SCAN+rVV10", "program": "dft", "energy_above_hull_meV_per_atom": 13, "magnetic_order": "none"}, "run_times": {"this_property": ["r²SCAN+rVV10 single point with band energies, 6 runs (12 atoms, 32 k-points): from 6 s (bands at 32 k-points) to 41 s (bands at 162 k-points) on 16 vCPUs (Intel Xeon), summing to 2.2 min.", "BoltzTraP2, band interpolation and Boltzmann transport (12 atoms, 5 bands, 597 irreducible k-points): 10 s on 4 vCPUs (Intel Xeon).", "Together these used 36 vCPU-minutes."]}}